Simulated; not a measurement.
{"subject": "Diffusion of one Cu adatom on Co(0001) with Zn in a quarter of its top layer", "series": ["Adatoms on Co(0001) with Zn in a quarter of its top layer, in which the adatom changes", "Cu adatoms on Co(0001), with a solute in a quarter of its top layer, in which the solute changes"], "substrate": "The cell has Co₆₀Zn₄ and one adatom, in 10.06 × 10.06 Å at 60°, and is 22.0 Å high. It was cut from the hcp crystal (a = 2.516 Å in RPBE, and r²SCAN+rVV10's c/a of 1.626), with close-packed rows along x, and its lowest 32 atoms are held. The added element's arrangement is a chosen model, p(2×2), and wasn't compared with others, such as mixed, clustered or misfitted ones. In RPBE the slab's moments of over 0.3 μB are all parallel. The clean slab was relaxed in each semilocal method, also from one random shake, which found nothing lower by over 0.02 eV. No other reconstruction was tried, whatever the real face does.", "method": {"RPBE": "Plane-wave PAW in the DFT code, with a cutoff of 420 eV (the middle of a smooth one), 3 × 3 k-points centred on Γ, Gaussian smearing of 0.15 eV extrapolated to zero, and a dipole correction. Spin is collinear, with a free moment. Each site and saddle is converged to 0.03 eV/Å on DFT's own forces, and each saddle's DFT curvature along its path is negative or nearly zero, unless a doubt says otherwise. Forces had an SCF tolerance of 1e-6 eV an atom, which is looser than the default. Each energy had the default, and the program's search for lower electronic states. In a magnetic slab that search keeps the order of the slab's moments.", "r²SCAN+rVV10": "Converged in the same way at its own lattice constant (-2.1%), with a cutoff of 510 eV. Its points began at RPBE's, and it had no search of its own for other sites or paths.", "search": "The learned potential PET-OMat-S v1.0.0, corrected to this case's 14 RPBE points, proposed the structures. From 10 unlike places it found 2 sites and traced 1 path between sites, and 5 exchanges with one surface atom, of which DFT followed the lowest if it came within about 0.6 eV of the hops. Every energy here is DFT's, but which sites a saddle joins, and the stability of each point in other directions, rest on that corrected potential. An exchange that DFT didn't follow can still end far below the adatom's lowest site.", "left_out": "The energies have no zero-point or thermal part, and no spin–orbit coupling. The cell is neutral, and the surface has no defects but those named."}, "known_errors": ["No measurement on a strained, capped, alloyed or partly covered metal was compared. Against 87 measured barriers on flat faces, mostly of metals, r²SCAN+rVV10's median error is 26% (0.08 eV), more often too high than too low, which misses our mark of 20%. Between cases that share an adatom or a substrate and differ by over 0.1 eV, it has the right order in 169 of 186 pairs, with a mean error of 47% of the mean difference. The measurements have errors too, and those of different laboratories sometimes differ severalfold. On the 67 that all three have, the median errors are 25% in r²SCAN+rVV10, 26% in PBEsol and 19% in RPBE.", "Against 26 measured adsorption energies of metal atoms, nearly all on metals, r²SCAN+rVV10's median error is 26% (0.53 eV; always guessing the measured median gives 15%), and it binds too strongly in 21. That misses our mark of 10%.", "A harder search from other starts, begun on another potential, was made for 24 random cases of this sort. It changed none of 31 barriers by over 0.03 eV, and 2 more had a value in only one of the searches. Rearranged structures are only met by chance, and it met one over 0.1 eV below the usual search's lowest in 1 of those cases. In one its lowest site was 1.6 eV (20%) higher.", "In 15 random cases on flat metals, two more layers with a finer k-mesh and more vacuum changed barriers by a mean of 0.01 eV (2% of their mean size) and at most 0.03 eV, and adsorption energies by a mean of 0.04 eV (1% or less of their mean size) and at most 0.14 eV. In 1 case the larger cell gave no barrier. In one more the two cells' lowest sites were unlike structures, 2.8 eV apart.", "In 11 random cases on flat metals, a wider cell changed barriers by a mean of 0.01 eV (3% of their mean size) and at most 0.07 eV, and adsorption energies by a mean of 0.04 eV (1% of their mean size) and at most 0.11 eV. In one more the two cells' lowest sites were unlike structures, 1.1 eV apart."], "meanings": "An adsorption energy is from the clean slab and the free atom, and is negative where the atom binds. A barrier for hopping is the highest saddle on the lowest route that was found from the adatom's lowest site to a copy of it, less that site's energy. A structure counts as rearranged, and not as a site, if an atom of the slab has left its place, or if the adatom lies over 2 Å below where it would touch the slab from above (by covalent radii).", "energies_eV": {"barrier for hopping, in the easiest direction": {"RPBE": 0.353, "r²SCAN+rVV10": 0.368}, "adsorption energy": {"RPBE": -2.556, "r²SCAN+rVV10": -3.289}}, "rates_per_second": {"about": "At 25, 100, 250 and 400 °C, for crossing one copy of that saddle from the site that its barrier counts from, by transition-state theory with no tunnelling or recrossing. Every method takes RPBE's prefactors, which treat the adatom alone, on a held slab, as a quantum harmonic oscillator. The prefactors haven't been checked against measurements, and an error of 0.1 eV in a barrier changes a rate 49-fold at 25 °C and 5.6-fold at 400 °C.", "hopping, in the easiest direction": {"prefactor": "1.8e12, 1.8e12, 1.8e12, 1.8e12 (from vibrations of 2.2, 2.2 and 5.2 THz at the site, and 2.5 and 5.3 THz across the saddle)", "RPBE": "2.0e6, 3.1e7, 7.3e8, 4.2e9", "r²SCAN+rVV10": "1.1e6, 2.0e7, 5.2e8, 3.2e9"}}, "routes_in_RPBE": {"barrier for hopping, in the easiest direction": "Routes of this height span the whole plane. On the corrected potential one of them has 2 moves, of 2.9 and 2.9 Å, and advances by (-2.5, 4.3) Å."}, "sites_and_saddles_in_RPBE": {"lowest site": {"place": "an hcp hollow (above an atom of the second layer)", "nearest_neighbours_A": "3 Co at 2.44", "height_over_the_clean_slab's_outermost_atom_A": 1.55, "most_displaced_atom_of_the_slab": "Zn, by 0.04 Å", "adatom's_Bader_charge_e": -0.01, "adatom's_Hirshfeld_moment_muB_along_the_top_layer's": 0.1, "change_in_the_work_function_eV": -0.36, "atoms_around_the_adatom_A": "Cu 0.00 0.00 0.00; Co -1.28 -0.74 -1.94; Co 1.28 -0.74 -1.94; Co 0.00 1.48 -1.94; Zn -2.51 1.45 -1.50; Zn 0.00 -2.90 -1.51; Zn 2.51 1.45 -1.51; Co 0.00 0.00 -3.93"}, "saddle of the hop": {"energy_over_the_lowest_site_eV": 0.353, "place": "0.5 Å from a bridge", "nearest_neighbours_A": "1 Co at 2.30, 1 Zn at 2.49", "height_over_the_clean_slab's_outermost_atom_A": 1.67, "most_displaced_atom_of_the_slab": "Co, by 0.10 Å", "adatom's_Bader_charge_e": 0.01, "adatom's_Hirshfeld_moment_muB_along_the_top_layer's": 0.02, "change_in_the_work_function_eV": -0.38, "adatom's_rough_share_of_the_motion_along_the_path": 0.96, "atoms_around_the_adatom_A": "Cu 0.00 0.00 0.00; Co 0.37 0.65 -2.17; Zn -0.93 -1.59 -1.67; Co 1.60 -1.54 -2.04; Co -2.15 0.61 -2.04; Co 2.86 0.62 -2.07; Co -0.91 2.80 -2.06; Zn 1.61 2.79 -1.65; Co 0.35 -0.85 -4.05"}, "other site 1": {"energy_over_the_lowest_site_eV": 0.022, "place": "an fcc hollow (above no atom of the second layer)", "nearest_neighbours_A": "3 Co at 2.45", "height_over_the_clean_slab's_outermost_atom_A": 1.55, "most_displaced_atom_of_the_slab": "Zn, by 0.06 Å", "adatom's_Bader_charge_e": -0.01, "adatom's_Hirshfeld_moment_muB_along_the_top_layer's": 0.06, "change_in_the_work_function_eV": -0.34, "atoms_around_the_adatom_A": "Cu 0.00 0.00 0.00; Co -1.26 0.73 -1.96; Co 0.01 -1.47 -1.96; Co 1.28 0.73 -1.96; Zn -2.50 -1.45 -1.50; Zn 0.01 2.90 -1.50; Zn 2.51 -1.45 -1.50; Co -1.26 -0.73 -3.91; Co 0.01 1.47 -3.91; Co 1.28 -0.73 -3.91"}}, "clean_surface": {"work_function_eV": {"RPBE": 4.58, "r²SCAN+rVV10": 4.88}, "top_layer's_d_band_centre_from_the_Fermi_level_eV": {"RPBE": {"Co": -1.41, "Zn": -6.64}}, "largest_Hirshfeld_moment_of_an_atom_muB": {"RPBE": 1.81, "r²SCAN+rVV10": 1.88}}, "free_atom": {"moment_muB": {"RPBE": 1.0, "r²SCAN+rVV10": 1.0}}, "run_times": ["r²SCAN+rVV10 relaxation of a bulk metal in the DFT code (2 atoms): 14 s on 8 vCPUs (AMD EPYC).", "r²SCAN+rVV10 relaxation of a clean slab (64 atoms): 321 s on 16 vCPUs (AMD EPYC).", "RPBE relaxation of a bulk metal in the DFT code (2 atoms): 13 s on 8 vCPUs (AMD EPYC).", "RPBE relaxation of a clean slab, 2 runs (64 atoms): 49 to 589 s each on 16 vCPUs (AMD EPYC, Intel Xeon).", "search for sites and paths on the learned potential PET-OMat-S v1.0.0 (65 atoms): 163 s on 8 vCPUs (AMD EPYC).", "RPBE single points that steer the search in the DFT code, 5 runs (65 atoms): 54 to 202 s each on 16 vCPUs (AMD EPYC, AMD EPYC 9755, Intel Xeon).", "search for sites and paths on the learned potential PET-OMat-S v1.0.0, corrected to the DFT points so far, 2 runs (65 atoms): 160 to 236 s each on 8 vCPUs (AMD EPYC).", "RPBE points that settle a minimum, and its search for lower states, in the DFT code, 2 runs (65 atoms): 162 to 286 s each on 16 vCPUs (AMD EPYC, Intel Xeon 6975P-C).", "RPBE points that settle a saddle, and its search for lower states, in the DFT code (65 atoms): 258 s on 16 vCPUs (Intel Xeon).", "RPBE single point of a clean slab, with the search for lower states, in the DFT code (64 atoms): 143 s on 16 vCPUs (AMD EPYC).", "RPBE states of a free atom in the DFT code (1 atoms): 11 s on 8 vCPUs (AMD EPYC).", "RPBE single points for the adatom's vibrations in the DFT code, 2 runs (65 atoms): 204 to 371 s each on 16 vCPUs (AMD EPYC, Intel Xeon).", "r²SCAN+rVV10 single point of a clean slab, with the search for lower states, in the DFT code (64 atoms): 660 s on 16 vCPUs (AMD EPYC 9755).", "r²SCAN+rVV10 states of a free atom in the DFT code (1 atoms): 30 s on 8 vCPUs (AMD EPYC).", "r²SCAN+rVV10 points that settle a minimum, and its search for lower states, in the DFT code, 2 runs (65 atoms): 648 to 1,041 s each on 16 vCPUs (Intel Xeon, Intel Xeon 6975P-C).", "r²SCAN+rVV10 points that settle a saddle, and its search for lower states, in the DFT code (65 atoms): 505 s on 16 vCPUs (AMD EPYC)."]}